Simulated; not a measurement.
{"formula": "RhRuO4", "space_group": "I4_1md", "property": "a calculation that gave no result", "of": {"calculation": "magnetocrystalline anisotropy", "settings": {"functional": "r2SCAN", "self-consistent": false}}, "method": {"name": "magnetocrystalline anisotropy, for the crystal as relaxed in r²SCAN", "program": "dft"}, "notes": ["The remaining notes are on the crystal's structure and ground state.", "Without a U, r²SCAN can turn an insulating oxide or halide with moments into a metal.", "r²SCAN can give a metal moments that are too large, or that the real one lacks, and can choose the wrong order."], "caution": "The crystal's structure or ground state is in some doubt; see the notes after the results.", "structure": {"cell": {"a": 6.355, "c": 6.189}, "sites": [["Rh", "4a", 0, 0, 0], ["Ru", "4a", 0, 0, 0.4993], ["O", "8b", 0, 0.192, 0.2526], ["O", "8b", 0, 0.195, 0.7466]], "relaxed_in": "r²SCAN", "starting_structure": "a calculated one from the Alexandria database"}, "ground_state": {"method": "r²SCAN", "program": "dft", "energy_above_hull_meV_per_atom": 7, "magnetic_order": "antiferromagnetic"}, "notes_on_the_results": {"notes": ["The anisotropy is not settled, since the spins' response to spin–orbit coupling could not be solved.", "The remaining notes are on the crystal's structure and ground state.", "The crystal lies 7 meV per atom above another structure of this formula, one from OQMD in space group Cmmm.", "The ground state leaves out spin–orbit coupling, which is strong on Ru, and can change or remove the moments, and with them the order and any gap."]}, "run_times": {"this_calculation": ["r²SCAN single point with force-theorem magnetic anisotropy, stopped by an error (12 atoms, 7×7×7 k-mesh, spin-polarised): 49 s on 16 vCPUs (AMD EPYC)."]}}